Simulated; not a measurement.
{"formula": "La2IrIn8", "space_group": "P4/mmm", "property": "phonon-limited electrical resistivity", "method": {"name": "Harmonic phonons and their coupling to the electrons by linear response in PBEsol, with spin–orbit coupling, and then the Boltzmann equation, whose result our own script scales to the converged plasma energy", "program": "dft", "known_error": "In our tests on 16 heavy metals it gave 0.6 to 1.3 times the measured resistivities, and typically 0.85 times."}, "notes": ["The mesh of phonons stands for a supercell 12 Å wide. The electrons' smearing of 0.4 eV, with which the phonons were calculated, can hide a weak charge-density wave. For the sums over the Fermi surface, the phonons and their coupling were interpolated onto a much denser mesh.", "The resistivity that is given without an axis is the inverse of the conductivity's mean over directions, the mean free path is a mean too, and the plasma energy a root mean square.", "In our tests on 19 superconductors, which were without spin–orbit coupling, λ in PBEsol missed the value inferred from experiment by a factor of 1.4 on average.", "It's in PBEsol since we don't run r²SCAN's linear response with spin–orbit coupling."], "caution": "Some of these results are doubtful; see the notes after them.", "values": {"resistivity_300K_microohm_cm": 24, "resistivity_by_axis_300K_microohm_cm": {"a": 18, "c": 52}, "resistivity_rise_300K_percent_per_K": 0.34, "resistivity_77K_microohm_cm": 4.9, "resistivity_of_8nm_wire_along_best_of_three_axes_300K_microohm_cm": 32, "current_weighted_mean_free_path_300K_nm": 8.1, "drude_lifetime_300K_fs": 11, "electronic_thermal_conductivity_by_wiedemann_franz_300K_W_per_m_K": 31, "plasma_energy_eV": 4.3, "plasma_energy_by_axis_eV": {"a": 4.8, "c": 2.9}, "root_mean_square_fermi_speed_1e6_m_per_s": 0.64, "states_of_both_spins_at_fermi_level_per_eV_per_atom": 0.42, "electron_phonon_coupling_lambda": 0.37, "transport_electron_phonon_coupling": 0.37, "phonon_energy_below_which_half_of_the_transport_coupling_lies_meV": 10, "phonon_energy_below_which_half_of_the_resistivity_at_77K_lies_meV": 9.8}, "structure": {"cell": {"a": 4.728, "c": 12.422}, "sites": [["La", "2g", 0, 0, 0.3045], ["Ir", "1a", 0, 0, 0], ["In", "2e", 0, 0.5, 0.5], ["In", "2h", 0.5, 0.5, 0.3053], ["In", "4i", 0, 0.5, 0.1181]], "relaxed_in": "r²SCAN", "starting_structure": "a measured one from the Crystallography Open Database"}, "ground_state": {"method": "r²SCAN", "program": "dft", "energy_above_hull_meV_per_atom": 2, "magnetic_order": "none"}, "notes_on_the_results": {"notes": ["The values aren't for the structure given, but for the one to which it relaxes again in PBEsol without spin–orbit coupling, where its volume is 3.2% smaller.", "In μΩ cm, the resistivity is 1207 times the transport coupling, λ_tr, over the square of the plasma energy in eV, times 0.98 for how fully 300 K excites the phonons, and times 0.98 for the rest: the current favours the states that scatter least, and the bands change within kT of the Fermi level. The rise with temperature and the value at 77 K are by Ziman's formula, which at 77 K lay 10 to 80% above the full Boltzmann equation in our tests.", "The wire is a square one along a, the best of three directions at right angles, whose walls scatter every electron diffusely. Wires in other directions may differ: in our two tests on cubic metals, they gave up to 7% more in NiAl, and about twice as much in ReO₃.", "The mean free path isn't scaled to the converged plasma energy, and its convergence with the mesh for the Fermi surface wasn't checked. With an eighth of the points on the mesh for the Fermi surface, the resistivity comes out within 1%, and the wire's differs by under 1%. The full mesh's density of states is within 3% of the converged one. The phonons' own mesh wasn't refined. The phonons were calculated directly at none of the wavevectors that would double the primitive cell, so an instability there could be missed."]}, "run_times": {"this_property": ["PBEsol single point, 2 runs (11 atoms): 8 s (32 k-points) and 16 s (324 k-points) on 4 vCPUs (AMD EPYC).", "PBEsol relaxation (11 atoms, 128 k-points, 5 steps): 19 s on 4 vCPUs (AMD EPYC).", "PBEsol+SOC DFPT electron–phonon coupling with its ground state, Boltzmann resistivity and Eliashberg equations (11 atoms, 243 k-points, 9-point q-mesh, 4,608-point fine k- and q-mesh): 82 min on 60 vCPUs (Intel Xeon).", "Together these used 82 vCPU-hours."]}}